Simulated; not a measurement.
{"formula": "PaNpO4", "space_group": "R-3m", "property": "Mössbauer parameters", "of": {"nucleus": "237Np"}, "method": {"name": "r²SCAN", "program": "dft", "known_error": "In our tests its isomer shifts missed 6 measured ones by 6 mm/s on average, of a range of 92."}, "notes": ["The parameters are for atoms at rest. They are calculated with harder PAW data than usual. Velocities are for the γ ray of 59.54 keV. They are calculated without the U, on the structure and in the magnetic order that r²SCAN+U gave. The coupling is eQVzz, for the ground level's tabulated quadrupole moment Q of +3886 mb (Stone, IAEA, INDC(NDS)-0833, 2021).", "The isomer shift is against NpAl₂, from the density at the nucleus by a straight line that is fitted to the measured shifts of 6 sites. So few sites, of which only one is in a metal, make the known error itself unsure. The one of Np(VI) was missed by 16 mm/s when it was left out of the fit. We haven't compared this nucleus's calculated couplings with measured ones.", "Spin–orbit coupling is left out, which can move the gradients at and beside Pa and Np. In our tests it moved some heavy elements' by next to nothing, and Bi's in Bi₂Se₃ by over half.", "The gradients are those of the magnetic state, whose order, uneven filling of the orbitals or slight distortion can give a site a gradient or an asymmetry that the structure's symmetry forbids.", "The remaining notes are on the crystal's structure and ground state.", "Few compounds of Pa have been made, so a missing competing phase is likelier than usual.", "The ground state's moments on neptunium are the spins alone, without the orbital moments that spin–orbit coupling brings. The real moments on neptunium, and their order, may be quite different, or they may vanish.", "The ground state's two gaps alone don't show whether spin–orbit coupling has inverted the bands.", "With spin–orbit coupling a gap in r²SCAN+U is usually too narrow, unless the bands are inverted, so it needn't be nearer the real one than the gap without.", "r²SCAN+U can choose the wrong magnetic order, or give one to a crystal that really has none."], "caution": "The crystal's structure or ground state is in some doubt; see the notes after the results.", "structure": {"cell": {"a": 3.915, "c": 18.74}, "sites": [["Pa", "3a", 0, 0, 0], ["Np", "3b", 0, 0, 0.5], ["O", "6c", 0, 0, 0.1166], ["O", "6c", 0, 0, 0.3674]], "relaxed_in": "r²SCAN+U (U = 1 eV on Np)", "starting_structure": "a calculated one from the Alexandria database"}, "values": {"sites": {"Np": {"isomer_shift_mm_per_s": 27, "quadrupole_coupling_mm_per_s": null}}}, "ground_state": {"method": "r²SCAN+U", "program": "dft", "energy_above_hull_meV_per_atom": 0, "magnetic_order": "antiferromagnetic"}, "notes_on_the_results": {"notes": ["At Np the calculation gives a quadrupole coupling eQVzz of +8.41 mm/s, from Vzz = +4.30 at 28° to its shortest bond (to O) and η = 0.18, with Vzz in 10²¹ V/m².", "No quadrupole coupling is given as a value, since the f shell may be partly filled, and this calculation can't be relied on for which of its orbitals are filled.", "No hyperfine field is given, since at Np it usually comes mostly from the 5f electrons' orbital moment, which needs spin–orbit coupling.", "The remaining notes are on the crystal's structure and ground state.", "The electrons with a U may settle in several states, and this is the lowest that a search found in this cell."]}, "run_times": {"this_property": ["r²SCAN single point (12 atoms, 72 k-points, spin-polarised): 6.6 min on 4 vCPUs (Intel Xeon).", "r²SCAN single point (12 atoms, 240 k-points, spin-polarised): 8.4 min on 16 vCPUs (Intel Xeon).", "r²SCAN single point with electric field gradients (12 atoms, 240 k-points, spin-polarised, 800 eV cutoff): 18 min on 16 vCPUs (Intel Xeon).", "Together these used 7.5 vCPU-hours."]}}